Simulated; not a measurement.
{"formula": "Ca2CoIrO6", "space_group": "P2_1/c", "property": "refractive index and optical absorption", "method": {"name": "r²SCAN+U by independent particles, moved to HSE06's gap, without excitons, local fields, phonons or spin–orbit coupling", "program": "dft", "known_error": "We have no test on magnets, and in our tests on 54 other crystals with direct gaps over 1.2 eV, it missed the refractive index measured below the gap by 3% on average."}, "notes": ["In a magnet one shift for all transitions is crude, and those within an ion's own shell, which colour many such crystals, are missing. Its magnetic order, with its orbitals, has less symmetry than the given structure, and so adds to any difference between polarisations. Domains, or warmth, would average that part out. If p, d or f levels of Ir form a band edge, spin–orbit coupling mixes them, which can brighten a weak or forbidden transition, though not one that parity forbids.", "Spin–orbit coupling, which is left out, may change the gap and this spectrum.", "The onsets share the error of HSE06's gap. In our tests on 44 magnetic insulators of 3d metals, HSE06 missed the measured gap, mostly an edge of absorption, by 0.7 eV on average, and was usually too wide.", "The remaining notes are on the crystal's structure and ground state.", "With spin–orbit coupling a gap in r²SCAN+U is usually too narrow, so it needn't be nearer the real one than the gap without.", "The magnetic orders were compared without spin–orbit coupling, which is strong on Ir, and can change which is lowest.", "r²SCAN+U can choose the wrong magnetic order, or give one to a crystal that really has none."], "caution": "Some of these results are doubtful; see the notes after them.", "structure": {"cell": {"a": 5.358, "b": 5.574, "c": 9.347, "beta": 124.7}, "sites": [["Ca", "4e", 0.2328, 0.0605, 0.7482], ["Co", "2a", 0, 0, 0], ["Ir", "2d", 0.5, 0, 0.5], ["O", "4e", 0.1616, 0.1919, 0.4542], ["O", "4e", 0.2612, 0.7111, 0.4482], ["O", "4e", 0.3517, 0.0298, 0.2575]], "relaxed_in": "r²SCAN+U (U = 2.3 eV on Co)", "starting_structure": "a calculated one from the Materials Project"}, "values": {"refractive_index_at_long_wavelengths": 2.86, "electronic_permittivity": 8.16, "refractive_index_at_589_nm": 2.48, "refractive_index_at_589_nm_by_polarisation": {"along b": 2.56, "nearly perpendicular to the bc plane": 2.4, "at 8° from c": 2.49}, "birefringence_at_long_wavelengths": 0.158, "birefringence_at_589_nm": 0.159, "abbe_number": null, "onset_of_direct_absorption_at_1_per_μm_eV": 1.53, "onset_above_band_gap_eV": 0.04, "onset_of_direct_absorption_at_10_per_μm_eV": 1.63, "direct_absorption_at_589_nm_per_μm": 40, "efficiency_of_an_ideal_solar_cell_0.5_μm_thick_by_direct_absorption_percent": 30.6}, "ground_state": {"method": "r²SCAN+U", "program": "dft", "energy_above_hull_meV_per_atom": 7, "magnetic_order": "antiferromagnetic"}, "notes_on_the_results": {"notes": ["Every transition is moved up by 0.71 eV, which makes the least direct gap 1.53 eV, as in HSE06. The band gap in HSE06 is 1.49 eV, and without phonons nothing is absorbed between the two.", "The transition across r²SCAN+U's least direct gap is weak: its Kane energy 2|p|²/m is 0.03 eV, as a mean over polarisations. No transition at that point up to 3.0 eV higher has a mean Kane energy of 1 eV.", "The polarisations' onsets lie close together: their spread, from where one reaches 1 per μm to where all do, is 0.03 eV.", "Up to 9 eV, the mean ε₂, smoothed, has peaks of 12 at 1.9 eV, 6.9 at 3.4 eV and 3.9 at 5.5 eV.", "Light of 589 nm lies above the direct gap, so the index there is the real part of a complex one, which we haven't tested and which can change fast with the wavelength. The mean index doesn't rise from 656 nm to 486, where it is 3.33 and 1.93, so it has no Abbe number.", "Sunlight (AM1.5G) offers 29.4 mA/cm² above the band gap of 1.49 eV, of which a film 500 nm thick on a mirror, with no reflection at its front, absorbs 27.9. With only the radiative loss of a perfect absorber with that gap, a film's efficiency would be 30.6%.", "HSE06 can hold up moments and open a false gap in a compound of a 4d or 5d metal that is really a metal, as many ruthenates and molybdates are.", "The remaining notes are on the crystal's structure and ground state.", "In its magnetic order, a distortion shifts atoms by up to 0.02 Å, which is averaged out in the structure that is given.", "The ground state's band edges weren't searched for again with spin–orbit coupling, so its gap with that may be too wide.", "The crystal has moments on Ir, which has no U, and in our tests on such compounds the gap in r²SCAN+U was typically a third of HSE06's."]}, "run_times": {"this_property": ["HSE06 single point with band energies (40 atoms, 16 k-points, bands at 2 k-points, spin-polarised): 2.8 min on 32 vCPUs (AMD EPYC).", "r²SCAN+U single point with independent-particle optics, 2 runs (40 atoms, 96 k-points, spin-polarised): 6.4 min (1 k-point for the optics, 130 empty bands) and 2.0 h (186 empty bands) on 16 vCPUs (AMD EPYC).", "Together these used 35 vCPU-hours."]}}